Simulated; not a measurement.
{"material": "amorphous C₅₄Si₄₆ at 2.310 g/cm³", "nominal_atomic_percent": {"C": 54.0, "Si": 46.0}, "how_its_cells_were_made": "Learned potentials (NEPs) cooled 6 melts of about 100 atoms (starting temperature 3300 to 3600 K) at 7.2 to 7.8 K/ps, at the stated density. Of several coolings of each, the amorphous one of lowest energy was annealed by the learned potential PET-MAD. The amorphous ones were 6 from the NEP fitted to PBEsol. VASP, in r²SCAN+rVV10 without spin, then relaxed each glass's atoms at 0 K. Springs hindered gas molecules from forming while it was hot. The density is an input. So fast a quench leaves far more dangling bonds than a real film has, and the composition may really crystallise or unmix.", "cell": "Number 2 of 6. One cell's values scatter about the glass's.", "atoms_in_the_cell": {"C": 54, "Si": 46}, "structure": {"method": "A learned potential's quench, last relaxed in r²SCAN+rVV10 by our DFT code.", "cubic_cell_side_angstrom": 11.173, "positions_angstrom": {"C": [[4.18, 2.93, 8.12], [9.34, 3.67, 6.16], [4.25, 7.24, 4.09], [4.77, 2.13, 4.39], [9.14, 8.56, 9.9], [10.06, 2.96, 5.28], [9.66, 2.23, 3.99], [5.23, 10.35, 4.16], [8.38, 10.56, 4.82], [7.63, 5.8, 10.53], [6.99, 10.23, 8.01], [3.51, 3.91, 2.34], [9.92, 8.19, 5.9], [10.86, 1.91, 10.61], [4.24, 1.02, 1.45], [0.23, 6.17, 10.27], [0.74, 7.94, 8.35], [3.06, 7.55, 10.08], [1.51, 9.27, 8.04], [8.96, 3.62, 9.08], [4.0, 9.07, 1.43], [0.25, 11.07, 5.66], [2.35, 6.49, 2.27], [2.24, 4.77, 4.59], [7.09, 1.09, 2.43], [6.19, 4.45, 6.11], [8.66, 3.56, 1.21], [4.93, 10.63, 5.71], [6.07, 8.4, 10.28], [1.82, 7.32, 5.83], [1.91, 1.72, 4.39], [2.38, 4.96, 8.05], [5.67, 3.39, 0.08], [9.59, 0.25, 8.24], [2.33, 2.75, 10.76], [5.3, 5.69, 9.13], [10.88, 5.0, 10.73], [7.01, 9.11, 2.14], [7.46, 3.62, 8.49], [7.38, 11.05, 10.67], [4.55, 1.77, 7.51], [1.71, 1.13, 8.41], [4.56, 8.09, 7.33], [7.61, 1.39, 10.45], [1.26, 10.47, 10.82], [5.03, 6.46, 1.06], [0.39, 3.79, 1.95], [0.7, 9.34, 10.79], [4.04, 10.56, 9.69], [8.3, 6.14, 7.45], [3.43, 10.53, 6.25], [5.25, 5.3, 6.25], [7.28, 1.58, 5.9], [6.78, 8.15, 5.52]], "Si": [[8.08, 0.16, 6.87], [5.99, 10.17, 9.65], [0.54, 3.38, 0.15], [2.82, 8.77, 6.75], [5.9, 9.35, 6.77], [0.17, 1.67, 4.8], [9.04, 4.56, 10.86], [7.26, 2.43, 1.01], [8.1, 1.16, 4.15], [2.15, 11.16, 4.93], [1.25, 1.18, 10.25], [4.18, 5.77, 2.56], [3.4, 0.35, 8.0], [5.19, 7.13, 5.7], [2.44, 3.02, 8.87], [3.21, 3.01, 4.04], [9.68, 4.87, 7.58], [1.76, 5.41, 6.27], [3.89, 9.19, 3.39], [0.13, 7.32, 6.69], [6.44, 2.61, 9.71], [10.82, 7.93, 9.89], [1.75, 6.47, 9.19], [5.72, 8.26, 1.07], [4.29, 4.77, 7.88], [4.77, 7.45, 9.17], [2.58, 9.31, 9.6], [7.3, 10.69, 1.37], [3.91, 2.78, 0.83], [9.94, 3.27, 2.41], [1.79, 4.7, 2.6], [6.91, 9.43, 4.05], [7.53, 3.28, 6.56], [8.54, 10.15, 9.26], [2.49, 6.71, 4.17], [10.01, 9.87, 5.29], [9.4, 1.82, 9.56], [3.27, 7.4, 0.83], [0.4, 11.08, 7.6], [8.32, 7.47, 6.28], [5.82, 5.28, 10.99], [5.4, 1.33, 5.87], [7.13, 5.46, 8.69], [5.19, 0.9, 3.09], [3.94, 10.74, 0.53], [7.76, 7.6, 10.34]]}}, "density": {"method": "It's an input.", "g_per_cm3": 2.31}, "pressure": {"method": "The static pressure at that density, in r²SCAN+rVV10 by our DFT code.", "known_error": "It was within 1.5 GPa of VASP's in 19 films. It depends on the quench, and isn't a prediction of a deposited film's stress.", "gpa": -9.8}, "thermal_conductivity": {"method": "Calculated by the harmonic theory of Allen and Feldman, in r²SCAN+rVV10 without spin, by our plane-wave PAW DFT code. That relaxed the cell's atoms again at its volume, to 0.003 eV/Å, and found its force constants by perturbation theory, at 500 eV and the k-point (¼, ¼, ¼). They were interpolated to 4×4×4 wavevectors. The long-ranged forces of the Born charges are left out in this cell, where the filled and empty levels at that k-point, which may be a defect's, lie within 0.5 eV, and the levels there are smeared by 0.05 eV. A mode's diffusivity sums its couplings to the others by the heat flux, and we gave that sum's delta function a Gaussian's standard deviation of 1.6 meV, which is four spacings of the lower half of the modes. The modes have Bose–Einstein statistics, and the structure is frozen at every temperature. Anharmonicity, the long free paths of sound waves, any electrons' heat and a film's interfaces are left out.", "known_error": "It failed its check, and can read far too low. For 17 films of silicon nitride, silicon and carbon at room temperature, it gave a median 0.7 of the measured value, and 0.4 to 1.0 for eight in ten. It told them apart no better than one constant does. Hydrogenated silicon came out at a third of the measured value, and a bulk diamond-like carbon at under a tenth. Three carbon films read 0.8 to 1.5 at room temperature, and 0.4 to 0.9 at 100 K.", "cautions": ["Some of these results are doubtful; see the notes after them."], "at_300_k_w_per_m_k": 1.03, "along_x_y_and_z_at_300_k_w_per_m_k": [0.987, 1.13, 0.964], "by_temperature_w_per_m_k": {"100 K": 0.437, "150 K": 0.676, "200 K": 0.841, "250 K": 0.952, "300 K": 1.03, "400 K": 1.12, "500 K": 1.17, "600 K": 1.2}, "notes_on_the_results": {"cautions": ["In this cell, halving or doubling the Gaussian changes the value at 100 K by 19%."]}}, "notes_on_the_results": {"remarks": ["The cells that count have small voids, as 4% of their volume lies over 2.5 Å from any atom."]}, "run_times": ["r²SCAN+rVV10 relaxation, perturbation theory and Allen–Feldman sums in our DFT code (100 atoms): 446 s on 16 vCPUs (AMD EPYC)."]}